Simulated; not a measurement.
{"formula": "SrCaPt2Ga4", "space_group": "Amm2", "property": "orbital make-up of the electronic states", "method": {"name": "r²SCAN, with Löwdin's projections of the states", "program": "our DFT code", "known_error": "In our tests on 61 crystals, our DFT code and VASP agreed within 0.05 eV on a centre and 1 point on a share nine times in ten, but another choice of orbitals often changes a share by 10 to 60% of itself, and typically moves a centre by 0.1 eV, or by 0.3 for an early metal's d and 0.7 for a metal's p."}, "notes": ["Our DFT code projects the states on free atoms' orbitals, made orthogonal by Löwdin's method, and our own script averages over energy, so counts and shares are approximate.", "A shell's centre is the mean energy of the middle 80% of its filled states, over all its element's atoms, and its marks are the means around their 10% and 90% points. Its count includes its share of the bonds, so a formally empty shell has one too.", "Energies are from the Fermi level, and states are counted down to −12 eV, or −17 for Ga 4s and Ga 4p. A shell may have gaps between its marks, so its centre is a mean and needn't be a level. Weight in a distant band can pull a mark far out, and the centre too.", "Densities of states are of both spins, and are converged to about 5%, except beside narrow peaks and in dips. Those at the Fermi level are averaged over about 0.1 eV, so beside a steep edge they take in its tail.", "The rest of the states lies in shells that aren't named, such as most elements' outer s, or in no orbital, as between the atoms. Most metals' empty p shells aren't projected on, so their neighbours' counts and shares take in part of that weight.", "The empty d shells of Sr and Ca are projected on for the shares, and not for the counts.", "The d shells of Sr and Ca are wide enough to take in part of the neighbours' states, so their weight at the Fermi level can be too high.", "These states are calculated without spin–orbit coupling, which would split Pt 5d."], "values": {"filled_shells": {"Pt 5d": {"electrons_per_atom": 9.0, "centre_eV": -3.73, "lower_mark_eV": -5.3, "upper_mark_eV": -2.2}, "Ga 4s": {"electrons_per_atom": 1.3, "centre_eV": -6.33, "lower_mark_eV": -9.2, "upper_mark_eV": -1.6}, "Ga 4p": {"electrons_per_atom": 2.4, "centre_eV": -2.98, "lower_mark_eV": -7.1, "upper_mark_eV": -0.4}}, "states_at_the_fermi_level_per_eV_per_atom": 0.4, "mean_states_per_eV_per_atom_in_ranges_from_the_fermi_level": {"−1.5 to 0 eV": 0.43, "−0.3 to 0 eV": 0.41, "0 to 0.3 eV": 0.4, "0 to 1.5 eV": 0.32}, "shares_at_the_fermi_level_percent": {"Ga 4p": 52, "Pt 5d": 13, "Sr 4d": 12, "Ca 3d": 10, "Ga 4s": 6, "the rest": 7}, "states_at_the_fermi_level_per_eV_per_atom_of_its_element": {"Sr 4d": 0.37, "Ca 3d": 0.31, "Pt 5d": 0.2, "Ga 4s": 0.051, "Ga 4p": 0.42}}, "structure": {"cell": {"a": 7.225, "b": 4.207, "c": 10.801}, "sites": [["Sr", "2a", 0, 0, 0], ["Ca", "2b", 0.5, 0, 0.1205], ["Pt", "2a", 0, 0, 0.2772], ["Pt", "2b", 0.5, 0, 0.8439], ["Ga", "4c", 0.1975, 0, 0.7185], ["Ga", "4c", 0.3098, 0, 0.3984]], "relaxed_in": "r²SCAN", "starting_structure": "a calculated one from the Open Quantum Materials Database"}, "ground_state": {"method": "r²SCAN", "program": "our DFT code", "energy_above_hull_meV_per_atom": 29, "magnetic_order": "none"}, "notes_on_the_results": {"notes": ["Within 1.5 eV of the Fermi level the density of states, per eV and atom and averaged over about 0.1 eV, is highest (0.53) at −1.00 eV. Within 1.5 eV of the Fermi level it is lowest (0.25) at +1.40 eV."]}, "run_times": {"this_property": ["Our DFT code, r²SCAN single point with density of states, 2 runs (8 atoms, 405 k-points, 2,601-point k-mesh for the density of states): 45 to 72 s each on 16 vCPUs (AMD EPYC).", "Of these, the runs added for the analysis of the shells (methods run: r²SCAN) used 19 vCPU-minutes.", "Of these, the runs added for the analysis of the Fermi level (methods run: r²SCAN) used 12 vCPU-minutes.", "A calculation may also rest on runs that weren't added for it."]}}